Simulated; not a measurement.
{"formula": "Mn3F8·12H2O", "space_group": "P-1", "property": "band gap and magnetic moments under pressure", "method": {"name": "r²SCAN+U+rVV10 (U = 1.7 eV on Mn), from cells of slightly less and more volume with the shape and atoms relaxed, at 0 K", "program": "dft", "known_error": "In our tests of r²SCAN on nine mostly stiff crystals without moments, the gap's dE/d ln V was on average 1.0 eV from the measured one and its dE/dP 7 meV per GPa, though a soft crystal's error per GPa can be many times that, and those tests say nothing of a magnet's slopes."}, "notes": ["Its molecules, chains or layers are only weakly bound to one another, so the modulus, and any slope per GPa, is rough.", "The remaining notes are on the crystal's structure and ground state.", "In our tests on oxides of divalent Mn or Ni, the gap in r²SCAN with a U was mostly too narrow, by up to 1.8 eV.", "r²SCAN+U+rVV10 can choose the wrong magnetic order, or give one to a crystal that really has none."], "caution": "The crystal's structure or ground state is in some doubt; see the notes after the results.", "values": {"gap_slope_with_pressure_meV_per_GPa": -159, "gap_slope_with_log_volume_eV": 4.36, "least_direct_gap_slope_with_log_volume_eV": 4.32, "log_moment_slope_with_log_volume": 0.02, "hydrostatic_bulk_modulus_GPa": 27.3}, "structure": {"cell": {"a": 6.074, "b": 8.843, "c": 9.198, "alpha": 109.81, "beta": 102, "gamma": 108.95}, "sites": [["Mn", "1a", 0, 0, 0], ["Mn", "2i", 0.1467, 0.6919, 0.3773], ["O", "2i", 0.0435, 0.943, 0.7618], ["O", "2i", 0.1778, 0.2883, 0.0657], ["O", "2i", 0.2317, 0.4231, 0.6228], ["O", "2i", 0.3439, 0.0016, 0.1098], ["O", "2i", 0.417, 0.7033, 0.0251], ["O", "2i", 0.4803, 0.2187, 0.6533], ["H", "2i", 0.0201, 0.0066, 0.3074], ["H", "2i", 0.0974, 0.3234, 0.987], ["H", "2i", 0.1179, 0.8715, 0.7033], ["H", "2i", 0.1868, 0.365, 0.1754], ["H", "2i", 0.2376, 0.4552, 0.5316], ["H", "2i", 0.2648, 0.594, 0.956], ["H", "2i", 0.3269, 0.3524, 0.6241], ["H", "2i", 0.3558, 0.0967, 0.5786], ["H", "2i", 0.3814, 0.8979, 0.0709], ["H", "2i", 0.4663, 0.0859, 0.2199], ["H", "2i", 0.4585, 0.304, 0.0263], ["H", "2i", 0.4968, 0.7608, 0.2306], ["F", "2i", -0.0059, 0.3943, 0.8499], ["F", "2i", 0.1356, 0.909, 0.4122], ["F", "2i", 0.1751, 0.4819, 0.3515], ["F", "2i", 0.2892, 0.7789, 0.6037]], "relaxed_in": "r²SCAN+U+rVV10 (U = 1.7 eV on Mn)", "starting_structure": "a calculated one from the Materials Project"}, "ground_state": {"method": "r²SCAN+U+rVV10", "program": "dft", "energy_above_hull_meV_per_atom": 0, "band_gap_eV": 1.32, "magnetic_order": "ferromagnetic", "kind_of_order_is_decided_in_this_method": false}, "notes_on_the_results": {"notes": ["With 2% less and more volume (steps of 0.02 in ln V), and the shape and atoms relaxed, in the same magnetic order, the pressure changes by +0.58 and −0.52 GPa, which is a bulk modulus of 27.3 GPa. Each 1% of volume changes a by 0.51%, b by 0.35% and c by 0.16%, and the angles too.", "The r²SCAN+U+rVV10 gap changes by −88 meV when squeezed and by +87 meV when stretched, so dE/d ln V is 4.36 eV and dE/dP is −159.5 meV per GPa.", "The least direct gap changes by −87 meV when squeezed and by +86 meV when stretched, so its dE/d ln V is 4.32 eV and its dE/dP is −158.0 meV per GPa.", "The integral of the spin density's size, which is 0.28 μB per atom, changes by −0.04% when squeezed and by +0.04% when stretched, so d ln m/d ln V is 0.02. The net moment doesn't change.", "The remaining notes are on the crystal's structure and ground state.", "The magnetic order is undecided, since the lowest states are too close to rank with confidence."]}, "run_times": {"this_property": ["r²SCAN+U+rVV10 relaxation in a fixed cell, 9 runs (47 atoms, 112 k-points, spin-polarised): from 79 s (1 step) to 3.1 min (5 steps) on 16 vCPUs (Intel Xeon), summing to 20 min.", "r²SCAN+U+rVV10 single point with band energies, 3 runs (47 atoms, 112 k-points, bands at 76 k-points, spin-polarised): 63 s to 2.0 min each on 16 vCPUs (Intel Xeon), summing to 4.4 min.", "Together these used 6.4 vCPU-hours."]}}